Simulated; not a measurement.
{"formula": "NaCaBiO3", "space_group": "C2/c", "property": "Bader charges", "method": {"name": "r²SCAN, with Bader's analysis of the density", "program": "our DFT code", "known_error": "In our tests on over 100 crystals, our DFT code's and VASP's mean charges of an element differed by 0.01 e in the median, and by about 0.3 e at most, in perchlorates, where our DFT code's match a calculation with all the electrons."}, "notes": ["A Bader charge is not an oxidation state: in a salt it's usually smaller, and in an alloy it also counts how the atoms share the space.", "Our own script averages the atoms' charges, and gives any maximum of the density on a bond between two like atoms of a non-metal or metalloid to those atoms.", "The values leave out spin–orbit coupling.", "The remaining notes are on the crystal's structure and ground state.", "With spin–orbit coupling a gap in r²SCAN is usually too narrow, so it needn't be nearer the real one than the gap without."], "structure": {"cell": {"a": 6.004, "b": 10.223, "c": 5.993, "beta": 110.71}, "sites": [["Na", "4e", 0, 0.5792, 0.25], ["Ca", "4e", 0, 0.2552, 0.25], ["Bi", "4e", 0, 0.9126, 0.25], ["O", "4c", 0.25, 0.25, 0], ["O", "8f", 0.2348, 0.0901, 0.5008]], "relaxed_in": "r²SCAN", "starting_structure": "a calculated one, made by putting other elements into a structure from the Materials Project or the Crystallography Open Database and relaxing it with the learned potential PET-OMat"}, "values": {"mean_charges_e": {"Na": 0.86, "Ca": 1.55, "Bi": 1.77, "O": -1.39}, "mean_basin_volumes_Å3": {"Na": 8.1, "Ca": 11.7, "Bi": 18.3, "O": 16.0}}, "ground_state": {"method": "r²SCAN", "program": "our DFT code", "energy_above_hull_meV_per_atom": 39, "magnetic_order": "none"}, "notes_on_the_results": {"notes": ["The remaining notes are on the crystal's structure and ground state.", "Without spin–orbit coupling, a wide gap in r²SCAN of an oxide of Bi is typically within about 10% of the measured edge of absorption."]}, "run_times": {"this_property": ["Our DFT code, r²SCAN single point with Bader charges (12 atoms, 240 k-points): 26 s on 4 vCPUs (Intel Xeon)."]}}